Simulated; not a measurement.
{"material": "amorphous Si₇₄C₂₆ at 2.414 g/cm³", "nominal_atomic_percent": {"C": 26.0, "Si": 74.0}, "how_its_cells_were_made": "Learned potentials (NEPs) cooled 6 melts of about 100 atoms (starting temperature 2900 to 3700 K) at 6.6 to 28 K/ps, at the stated density. Of several coolings of each, the amorphous one of lowest energy was annealed by the learned potential PET-MAD. The amorphous ones were 6 from the NEP fitted to PBEsol. VASP, in r²SCAN+rVV10 without spin, then relaxed each glass's atoms at 0 K. Springs hindered gas molecules from forming while it was hot. The density is an input. So fast a quench leaves far more dangling bonds than a real film has, and the composition may really crystallise or unmix.", "cell": "Number 4 of 6. One cell's values scatter about the glass's.", "atoms_in_the_cell": {"C": 26, "Si": 74}, "structure": {"method": "A learned potential's quench, last relaxed in r²SCAN+rVV10 by our DFT code.", "cubic_cell_side_angstrom": 11.803, "positions_angstrom": {"C": [[5.77, 4.39, 4.43], [3.71, 6.09, 9.31], [4.28, 7.13, 4.93], [8.85, 2.77, 0.45], [8.64, 1.43, 9.18], [6.03, 5.84, 7.34], [11.45, 1.82, 10.56], [8.34, 5.98, 0.33], [1.5, 3.78, 8.89], [7.31, 1.67, 3.66], [7.79, 4.31, 9.55], [4.81, 1.61, 5.92], [10.85, 5.06, 1.55], [5.52, 4.57, 11.45], [3.38, 4.62, 6.4], [2.25, 10.21, 7.98], [6.52, 7.21, 10.04], [7.53, 3.33, 6.57], [6.27, 1.76, 10.92], [4.86, 8.53, 7.48], [10.62, 3.07, 7.59], [1.84, 7.1, 7.18], [5.02, 3.33, 8.56], [10.62, 4.76, 10.47], [8.81, 0.52, 6.41], [10.9, 10.02, 6.83]], "Si": [[10.58, 1.87, 0.53], [1.92, 2.15, 7.85], [10.41, 0.7, 9.43], [8.82, 2.17, 7.41], [6.44, 11.65, 11.08], [10.86, 0.06, 3.84], [3.75, 9.14, 11.49], [4.62, 10.62, 3.49], [6.67, 8.44, 2.02], [4.33, 4.4, 10.0], [3.1, 6.28, 3.72], [6.49, 8.87, 6.32], [3.56, 0.34, 4.95], [2.29, 1.39, 3.2], [0.48, 6.31, 6.02], [10.28, 6.6, 2.54], [1.82, 7.8, 2.51], [7.44, 11.08, 7.03], [9.53, 4.52, 0.31], [2.64, 7.39, 10.3], [2.37, 3.27, 10.53], [1.5, 11.79, 1.36], [7.59, 6.83, 6.86], [3.91, 2.93, 7.01], [9.75, 7.48, 0.39], [10.78, 9.0, 8.34], [7.44, 10.59, 1.24], [11.49, 3.41, 9.42], [5.38, 0.33, 7.28], [4.32, 10.99, 10.24], [2.53, 5.43, 7.94], [4.84, 5.8, 0.86], [10.95, 11.5, 1.57], [1.99, 4.05, 0.89], [5.44, 8.53, 4.2], [7.97, 6.51, 2.13], [11.65, 9.94, 5.15], [7.05, 5.55, 10.79], [5.66, 7.85, 11.71], [8.41, 7.51, 9.04], [7.57, 2.86, 2.08], [1.95, 4.73, 5.07], [0.7, 2.82, 4.24], [6.32, 2.63, 5.11], [6.63, 4.19, 8.01], [9.93, 10.36, 10.02], [1.93, 6.41, 0.54], [4.59, 4.67, 2.95], [5.24, 7.0, 8.59], [5.69, 2.87, 0.53], [7.97, 11.4, 9.29], [7.96, 2.58, 10.48], [10.56, 11.8, 7.05], [11.49, 5.95, 11.7], [2.94, 9.88, 1.81], [2.19, 10.26, 6.03], [5.35, 1.68, 9.28], [2.25, 0.03, 9.06], [4.96, 5.54, 5.79], [3.36, 8.07, 6.29], [3.72, 2.82, 1.89], [6.81, 11.63, 3.26], [11.78, 1.98, 6.47], [9.59, 9.87, 0.44], [11.77, 3.5, 2.01], [10.44, 4.92, 7.05], [4.21, 10.16, 8.11], [7.46, 4.8, 3.59], [8.51, 4.85, 5.74], [1.35, 8.44, 8.5], [8.68, 0.5, 4.52], [11.74, 7.72, 4.08], [1.39, 1.1, 10.96], [9.38, 5.38, 9.18]]}}, "density": {"method": "It's an input.", "g_per_cm3": 2.41}, "pressure": {"method": "The static pressure at that density, in r²SCAN+rVV10 by our DFT code.", "known_error": "It was within 1.5 GPa of VASP's in 19 films. It depends on the quench, and isn't a prediction of a deposited film's stress.", "gpa": -6.0}, "thermal_conductivity": {"method": "Calculated by the harmonic theory of Allen and Feldman, in r²SCAN+rVV10 without spin, by our plane-wave PAW DFT code. That relaxed the cell's atoms again at its volume, to 0.003 eV/Å, and found its force constants by perturbation theory, at 500 eV and the k-point (¼, ¼, ¼). They were interpolated to 4×4×4 wavevectors. The long-ranged forces of the Born charges are left out in this cell, where the filled and empty levels at that k-point, which may be a defect's, lie within 0.5 eV, and the levels there are smeared by 0.05 eV. A mode's diffusivity sums its couplings to the others by the heat flux, and we gave that sum's delta function a Gaussian's standard deviation of 1.3 meV, which is four spacings of the lower half of the modes. The modes have Bose–Einstein statistics, and the structure is frozen at every temperature. Anharmonicity, the long free paths of sound waves, any electrons' heat and a film's interfaces are left out.", "known_error": "It failed its check, and can read far too low. For 17 films of silicon nitride, silicon and carbon at room temperature, it gave a median 0.7 of the measured value, and 0.4 to 1.0 for eight in ten. It told them apart no better than one constant does. Hydrogenated silicon came out at a third of the measured value, and a bulk diamond-like carbon at under a tenth. Three carbon films read 0.8 to 1.5 at room temperature, and 0.4 to 0.9 at 100 K.", "cautions": ["Some of these results are doubtful; see the notes after them."], "at_300_k_w_per_m_k": 0.78, "along_x_y_and_z_at_300_k_w_per_m_k": [0.704, 0.77, 0.866], "by_temperature_w_per_m_k": {"100 K": 0.403, "150 K": 0.573, "200 K": 0.676, "250 K": 0.739, "300 K": 0.78, "400 K": 0.826, "500 K": 0.849, "600 K": 0.863}, "notes_on_the_results": {"cautions": ["In this cell, halving or doubling the Gaussian changes the value at 100 K by 15%."]}}, "run_times": ["r²SCAN+rVV10 relaxation, perturbation theory and Allen–Feldman sums in our DFT code (100 atoms): 642 s on 16 vCPUs (AMD EPYC)."]}